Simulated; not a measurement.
{"material": "YB₂ on O-terminated diamond(111)", "family": "contacts to diamond", "design": {"semiconductor": "diamond", "face": "(111)", "contact": "YB2", "termination": "O"}, "name": "YB₂ on O-terminated diamond(111)", "semiconductor": "diamond", "semiconductor_face": "(111)", "contact": "YB2", "contact_structure": "relaxed from COD 1510853", "contact_space_group": "P6/mmm", "spin": "none, so any magnetic order is left out", "terminating_element": "O", "segregated_element": null, "method": "Periodic cells of alternating semiconductor and contact, each with two interfaces and its own orientation of the contact, which takes the strain. The learned potential PET-MAD chose each cell's endings and arrangement. Our DFT code then relaxed all but the semiconductor's middle in r²SCAN (PAW, 480 eV). A barrier joins r²SCAN's Fermi level to the bulk's HSE06 band edges through the electrostatic potential in that middle, with spin–orbit coupling in the valence edge. It and the interface energy are means of the cell's two interfaces. The interface energy is against the bulk semiconductor and the strained contact, whose strain energy is the learned potential's, at the chemical potentials given, which are in the middle of any range that is left free, and against the pure element for any added atoms. That with no reservoir has each cell at the potentials that favour it least, of those that the two crystals allow. A relaxation has settled once its forces are under 0.12 eV/Å and the next step promises under 0.03 eV, or once they are under 0.35 eV/Å and two steps have gained under 0.03 eV.", "check_against_measurements": {"summary": "This method failed its comparison with measurements on such contacts. Against published hole barriers of 38 contacts on bare or terminated diamond, it was 0.62 eV off (root mean square), and 0.31 eV too high on average. The difference between two contacts or terminations was 0.66 eV off, which ties with the 0.67 eV of predicting none. Compounds and interface energies are unchecked. That comparison came before terminated faces were made to keep their order, and a rerun of most of those cases was no better. The calculated gap is 5.30 eV, against a measured 5.47 (as quoted by Baumann and Nemanich, Journal of Applied Physics 83, 2072, 1998). So these values are this method's, and aren't known to be a real contact's.", "properties": {}}, "notes": ["the interface energy includes the added atoms' binding, against their own gas or crystal, so it can be negative", "every interface is clean and at 0 K; the search lets the outer 3 to 4 Å of each crystal mix, which for a reactive metal can take up most or all of the contact, as that may be only 11 Å thick", "the search is short and can miss the lowest arrangement, and the barriers have no image lowering or band bending", "the k-mesh is shifted to leave out the zone's centre, so states at a band's very edge aren't sampled; a negative barrier means that the Fermi level lies in the band, and its size is rough", "VASP supplied the band edges' small steps from the k-mesh to the true extrema, and the spin–orbit shift", "each face has one terminating atom for each of its outer atoms, and the search favoured arrangements that keep that layer on it under the contact"], "electron_barrier_eV": 3.84, "hole_barrier_eV": 1.45, "hse06_band_gap_eV": 5.3, "interface_energy_J_per_m2": -5.97, "interface_energy_with_no_reservoir_J_per_m2": -5.41, "values_are": "means over the cells", "cells_without_a_result": 0, "barrier_standard_error_eV": 0.43, "barrier_standard_error_is": "from these cells' scatter", "chemical_potentials_against_the_elements_eV": {"C": 0.0, "Y": -0.96, "B": -0.48}, "cells": [{"contact_face": "(0001)", "contact_strains_percent": [1.0, 1.0], "area_angstrom2": 38.4, "formula": "C154B24O14Y16", "electron_barrier_eV": 4.27, "hole_barrier_eV": 1.02, "interface_energy_J_per_m2": -5.84, "k_mesh": [6, 6, 1], "largest_force_eV_per_angstrom": 0.26, "relaxation_settled": true, "thickest_mixed_layer_angstrom": 0.0, "contact_atoms": 40, "contact_atoms_over_3.6_angstrom_from_the_semiconductors": 32, "structure_from_the_learned_potential": {"lattice_angstrom": [[-1.259, 6.541, 0.0], [-5.035, -4.361, 0.0], [1.165, -1.533, 38.583]], "species": ["B", "B", "B", "B", "B", "B", "B", "B", "Y", "Y", "Y", "Y", "O", "O", "O", "O", "O", "O", "O", "C", "C", "C", "C", "C", "C", "C", "C", "C", "C", "C", "C", "C", "C", "C", "C", "C", "C", "C", "C", "C", "C", "C", "C", "C", "C", "C", "C", "C", "C", "C", "C", "C", "C", "C", "C", "C", "C", "C", "C", "C", "C", "C", "C", "C", "C", "C", "C", "C", "C", "C", "C", "C", "C", "C", "C", "C", "C", "C", "C", "C", "C", "C", "C", "C", "C", "C", "C", "C", "C", "C", "C", "C", "C", "C", "C", "C", "C", "C", "C", "C", "C", "C", "C", "C", "C", "C", "C", "C", "C", "C", "C", "C", "C", "C", "C", "C", "C", "C", "C", "C", "C", "C", "C", "C", "C", "C", "C", "C", "C", "C", "C", "C", "C", "C", "C", "C", "C", "C", "C", "C", "C", "C", "C", "C", "C", "C", "C", "C", "C", "C", "C", "C", "C", "C", "C", "C", "C", "C", "C", "C", "C", "C", "C", "C", "C", "C", "C", "C", "C", "C", "C", "C", "C", "O", "O", "O", "O", "O", "O", "O", "Y", "Y", "Y", "Y", "B", "B", "B", "B", "B", "B", "B", "B", "Y", "Y", "Y", "Y", "B", "B", "B", "B", "B", "B", "B", "B", "Y", "Y", "Y", "Y"], "cartesian_positions_angstrom": [[-2.452, 0.034, -15.454], [-1.86, 1.869, -15.438], [-4.341, -0.364, -15.435], [-2.429, 5.149, -15.429], [-4.951, -2.132, -15.42], [-5.621, 1.144, -15.418], [-3.093, 3.282, -15.418], [-4.973, 2.941, -15.406], [-3.769, 1.346, -13.469], [-0.643, 0.544, -13.467], [-1.21, 3.677, -13.461], [-2.945, -1.782, -13.456], [-2.503, 0.004, -12.062], [-1.295, 2.137, -11.975], [-2.54, 4.397, -11.96], [-4.958, 0.017, -11.957], [-3.938, -2.259, -11.833], [-6.16, 2.074, -11.81], [-3.781, 2.354, -11.809], [-2.511, 0.002, -10.62], [-1.269, 2.169, -10.576], [-2.523, 4.374, -10.57], [-5.009, 0.004, -10.568], [-3.817, -2.2, -10.495], [-6.257, 2.154, -10.48], [-3.776, 2.226, -10.48], [-2.527, -1.45, -10.049], [-1.254, 0.718, -10.042], [-3.763, 0.736, -10.039], [-5.049, -1.454, -10.01], [-2.511, 2.92, -10.004], [-1.248, 5.075, -10.002], [-5.035, 2.909, -9.934], [-2.515, -1.442, -8.495], [-3.77, 0.725, -8.49], [-1.269, 0.728, -8.489], [-5.047, -1.447, -8.473], [-2.507, 2.917, -8.472], [-1.253, 5.073, -8.471], [-5.036, 2.911, -8.441], [-3.775, -0.725, -7.968], [-1.256, -0.725, -7.968], [-2.519, 1.457, -7.963], [-5.032, 1.45, -7.952], [-3.772, 3.645, -7.956], [-5.044, -2.905, -7.957], [-1.259, 3.633, -7.94], [-3.774, -0.724, -6.424], [-5.037, 1.451, -6.418], [-1.262, -0.726, -6.423], [-5.044, -2.903, -6.421], [-2.522, 1.457, -6.42], [-3.778, 3.643, -6.419], [-1.262, 3.637, -6.408], [-6.298, 2.182, -5.908], [-3.781, 2.185, -5.908], [-2.518, 0.003, -5.905], [-3.782, -2.176, -5.908], [-1.263, 2.183, -5.902], [-2.522, 4.364, -5.902], [-5.034, -0.001, -5.904], [-1.262, 2.182, -4.364], [-0.002, -0.003, -4.366], [-3.779, 2.181, -4.366], [-2.516, 0.002, -4.362], [-3.777, -2.18, -4.367], [-2.52, 4.361, -4.364], [-5.036, -0.002, -4.365], [-5.036, -1.455, -3.851], [-1.26, 5.086, -3.851], [-3.778, 0.726, -3.852], [-5.039, 2.907, -3.853], [-1.257, 0.729, -3.852], [-2.521, 2.907, -3.852], [-2.519, -1.453, -3.852], [-5.036, -1.454, -2.313], [-1.259, 5.088, -2.313], [-3.777, 0.727, -2.313], [-5.036, 2.907, -2.313], [-1.259, 0.727, -2.313], [-2.518, 2.907, -2.313], [-2.518, -1.454, -2.313], [-3.777, -0.727, -1.799], [-5.036, 1.454, -1.799], [-2.518, 1.454, -1.799], [-3.777, 3.634, -1.799], [-5.036, -2.907, -1.799], [-1.259, 3.634, -1.799], [-1.259, -0.727, -1.799], [-3.777, -0.727, -0.257], [-5.036, 1.454, -0.257], [-2.518, 1.454, -0.257], [-3.777, 3.634, -0.257], [-5.036, -2.907, -0.257], [-1.259, 3.634, -0.257], [-1.259, -0.727, -0.257], [-2.518, 0.0, 0.257], [-3.777, 2.18, 0.257], [-1.259, 2.18, 0.257], [-2.518, 4.361, 0.257], [-3.777, -2.18, 0.257], [-5.036, 0.0, 0.257], [-1.259, 6.541, 0.257], [-2.518, 0.0, 1.799], [-3.777, 2.18, 1.799], [-1.259, 2.18, 1.799], [-2.518, 4.361, 1.799], [-3.777, -2.18, 1.799], [-5.036, 0.0, 1.799], [-1.259, 6.541, 1.799], [-1.259, 0.727, 2.313], [-2.518, 2.907, 2.313], [-5.036, -1.454, 2.313], [-1.259, 5.088, 2.313], [-2.518, -1.454, 2.313], [-3.777, 0.727, 2.313], [-5.036, 2.907, 2.313], [-1.257, 0.73, 3.852], [-2.517, 2.909, 3.852], [-5.032, -1.454, 3.852], [-1.258, 5.086, 3.852], [-2.513, -1.456, 3.853], [-3.777, 0.726, 3.852], [-5.034, 2.904, 3.853], [-5.035, 1.452, 4.369], [-2.517, 1.455, 4.362], [-1.257, -0.726, 4.363], [-1.256, 3.632, 4.367], [-3.777, 3.633, 4.368], [-3.772, -0.728, 4.363], [-5.033, -2.908, 4.366], [-5.033, 1.451, 5.911], [-1.258, -0.73, 5.901], [-2.515, 1.453, 5.9], [-3.78, -0.722, 5.901], [-3.774, 3.64, 5.91], [-1.258, 3.634, 5.909], [-5.037, -2.908, 5.907], [-2.517, -0.001, 6.409], [-3.768, 2.182, 6.413], [-5.037, -0.001, 6.428], [-1.262, 6.536, 6.417], [-3.781, -2.172, 6.414], [-1.259, 2.181, 6.422], [-2.514, 4.361, 6.429], [-2.52, -0.005, 7.943], [-3.773, 2.181, 7.948], [-6.3, 2.177, 7.953], [-3.783, -2.174, 7.95], [-5.035, 0.005, 7.973], [-1.26, 2.18, 7.966], [-2.518, 4.357, 7.974], [-5.036, 2.908, 8.441], [-1.273, 0.718, 8.47], [-2.523, -1.446, 8.472], [-3.761, 0.726, 8.474], [-5.043, -1.447, 8.485], [-1.262, 5.083, 8.492], [-2.514, 2.903, 8.493], [-5.034, 2.907, 9.936], [-1.268, 0.715, 10.002], [-2.523, -1.436, 10.005], [-3.766, 0.722, 10.011], [-5.05, -1.459, 10.034], [-1.25, 5.083, 10.045], [-2.522, 2.915, 10.046], [-5.038, -2.949, 10.474], [-3.812, 3.664, 10.482], [-4.997, 1.473, 10.491], [-1.247, -0.738, 10.57], [-3.802, -0.734, 10.57], [-2.512, 1.462, 10.574], [-1.264, 3.631, 10.62], [-5.042, -3.073, 11.803], [-3.906, 3.74, 11.814], [-4.884, 1.529, 11.828], [-1.226, -0.769, 11.962], [-3.85, -0.741, 11.963], [-2.491, 1.489, 11.972], [-1.269, 3.623, 12.064], [-5.838, 1.038, 13.462], [-2.544, -0.048, 13.461], [-3.114, 3.088, 13.464], [-5.013, -2.087, 13.471], [-5.068, 2.862, 15.409], [-0.653, 0.342, 15.418], [-3.162, -1.879, 15.42], [-3.83, 1.396, 15.422], [-2.577, 5.018, 15.43], [-4.44, -0.375, 15.436], [-1.887, 1.758, 15.438], [-1.296, 3.588, 15.455], [-3.182, 3.224, 17.36], [-5.701, 1.048, 17.359], [-2.552, -0.044, 17.354], [-5.067, -2.224, 17.36], [-2.549, 5.043, 19.288], [-5.067, 2.865, 19.29], [-1.917, 1.773, 19.292], [-4.439, -0.406, 19.292], [-1.291, 3.591, 19.293], [-3.809, 1.408, 19.291], [-0.664, 0.32, 19.29], [-3.178, -1.862, 19.29], [-3.179, 3.226, 21.228], [-5.697, 1.051, 21.227], [-2.555, -0.043, 21.226], [-5.07, -2.222, 21.232]]}, "structure_relaxed_in_r2scan": {"lattice_angstrom": [[-1.259, 6.541, 0.0], [-5.035, -4.361, 0.0], [1.208, -1.54, 38.583]], "species": ["B", "B", "B", "B", "B", "B", "B", "B", "Y", "Y", "Y", "Y", "O", "O", "O", "O", "O", "O", "O", "C", "C", "C", "C", "C", "C", "C", "C", "C", "C", "C", "C", "C", "C", "C", "C", "C", "C", "C", "C", "C", "C", "C", "C", "C", "C", "C", "C", "C", "C", "C", "C", "C", "C", "C", "C", "C", "C", "C", "C", "C", "C", "C", "C", "C", "C", "C", "C", "C", "C", "C", "C", "C", "C", "C", "C", "C", "C", "C", "C", "C", "C", "C", "C", "C", "C", "C", "C", "C", "C", "C", "C", "C", "C", "C", "C", "C", "C", "C", "C", "C", "C", "C", "C", "C", "C", "C", "C", "C", "C", "C", "C", "C", "C", "C", "C", "C", "C", "C", "C", "C", "C", "C", "C", "C", "C", "C", "C", "C", "C", "C", "C", "C", "C", "C", "C", "C", "C", "C", "C", "C", "C", "C", "C", "C", "C", "C", "C", "C", "C", "C", "C", "C", "C", "C", "C", "C", "C", "C", "C", "C", "C", "C", "C", "C", "C", "C", "C", "C", "C", "C", "C", "C", "C", "O", "O", "O", "O", "O", "O", "O", "Y", "Y", "Y", "Y", "B", "B", "B", "B", "B", "B", "B", "B", "Y", "Y", "Y", "Y", "B", "B", "B", "B", "B", "B", "B", "B", "Y", "Y", "Y", "Y"], "cartesian_positions_angstrom": [[-2.476, 0.039, -15.481], [-1.892, 1.869, -15.471], [-4.374, -0.365, -15.476], [-2.456, 5.16, -15.468], [-4.983, -2.126, -15.463], [-5.655, 1.146, -15.457], [-3.124, 3.276, -15.456], [-4.999, 2.944, -15.451], [-3.826, 1.32, -13.484], [-0.677, 0.565, -13.478], [-1.24, 3.671, -13.455], [-2.944, -1.768, -13.473], [-2.507, 0.006, -12.08], [-1.289, 2.145, -11.983], [-2.551, 4.402, -11.981], [-4.968, 0.008, -11.981], [-3.923, -2.243, -11.854], [-6.186, 2.072, -11.84], [-3.758, 2.327, -11.83], [-2.512, 0.001, -10.626], [-1.263, 2.167, -10.586], [-2.527, 4.367, -10.584], [-5.015, 0.003, -10.585], [-3.812, -2.203, -10.513], [-6.26, 2.147, -10.505], [-3.77, 2.213, -10.498], [-2.527, -1.45, -10.056], [-1.259, 0.722, -10.051], [-3.771, 0.732, -10.048], [-5.053, -1.446, -10.026], [-2.51, 2.921, -10.016], [-1.259, 5.073, -10.019], [-5.041, 2.909, -9.96], [-2.521, -1.451, -8.498], [-3.773, 0.73, -8.496], [-1.262, 0.727, -8.495], [-5.048, -1.446, -8.487], [-2.509, 2.917, -8.481], [-1.257, 5.076, -8.482], [-5.039, 2.91, -8.459], [-3.779, -0.721, -7.978], [-1.262, -0.727, -7.976], [-2.517, 1.457, -7.974], [-5.035, 1.454, -7.964], [-3.778, 3.636, -7.964], [-5.04, -2.9, -7.964], [-1.26, 3.638, -7.95], [-3.783, -0.726, -6.43], [-5.036, 1.45, -6.426], [-1.261, -0.722, -6.429], [-5.047, -2.902, -6.425], [-2.518, 1.459, -6.43], [-3.778, 3.642, -6.426], [-1.264, 3.637, -6.415], [-6.294, 2.184, -5.913], [-3.778, 2.183, -5.915], [-2.522, 0.003, -5.917], [-3.782, -2.179, -5.913], [-1.263, 2.184, -5.901], [-2.524, 4.367, -5.907], [-5.038, 0.001, -5.902], [-1.262, 2.183, -4.362], [-0.001, -0.001, -4.37], [-3.776, 2.183, -4.371], [-2.519, 0.001, -4.373], [-3.782, -2.176, -4.37], [-2.519, 4.364, -4.368], [-5.041, 0.001, -4.363], [-5.039, -1.451, -3.85], [-1.263, 5.089, -3.85], [-3.778, 0.727, -3.855], [-5.036, 2.91, -3.856], [-1.26, 0.726, -3.854], [-2.52, 2.91, -3.851], [-2.52, -1.452, -3.854], [-5.036, -1.454, -2.313], [-1.259, 5.088, -2.313], [-3.777, 0.727, -2.313], [-5.036, 2.907, -2.313], [-1.259, 0.727, -2.313], [-2.518, 2.907, -2.313], [-2.518, -1.454, -2.313], [-3.777, -0.727, -1.799], [-5.036, 1.454, -1.799], [-2.518, 1.454, -1.799], [-3.777, 3.634, -1.799], [-5.036, -2.907, -1.799], [-1.259, 3.634, -1.799], [-1.259, -0.727, -1.799], [-3.777, -0.727, -0.257], [-5.036, 1.454, -0.257], [-2.518, 1.454, -0.257], [-3.777, 3.634, -0.257], [-5.036, -2.907, -0.257], [-1.259, 3.634, -0.257], [-1.259, -0.727, -0.257], [-2.518, 0.0, 0.257], [-3.777, 2.18, 0.257], [-1.259, 2.18, 0.257], [-2.518, 4.361, 0.257], [-3.777, -2.18, 0.257], [-5.036, 0.0, 0.257], [-1.259, 6.541, 0.257], [-2.518, 0.0, 1.799], [-3.777, 2.18, 1.799], [-1.259, 2.18, 1.799], [-2.518, 4.361, 1.799], [-3.777, -2.18, 1.799], [-5.036, 0.0, 1.799], [-1.259, 6.541, 1.799], [-1.259, 0.727, 2.313], [-2.518, 2.907, 2.313], [-5.036, -1.454, 2.313], [-1.259, 5.088, 2.313], [-2.518, -1.454, 2.313], [-3.777, 0.727, 2.313], [-5.036, 2.907, 2.313], [-1.254, 0.723, 3.851], [-2.512, 2.904, 3.853], [-5.032, -1.46, 3.856], [-1.256, 5.087, 3.855], [-2.517, -1.455, 3.85], [-3.772, 0.726, 3.85], [-5.03, 2.906, 3.856], [-5.029, 1.45, 4.368], [-2.511, 1.449, 4.364], [-1.26, -0.731, 4.363], [-1.255, 3.632, 4.37], [-3.769, 3.634, 4.368], [-3.773, -0.727, 4.361], [-5.032, -2.914, 4.374], [-5.033, 1.451, 5.911], [-1.256, -0.733, 5.902], [-2.513, 1.453, 5.902], [-3.774, -0.726, 5.9], [-3.772, 3.632, 5.911], [-1.255, 3.632, 5.914], [-5.029, -2.911, 5.918], [-2.513, -0.002, 6.414], [-3.768, 2.176, 6.423], [-5.03, -0.002, 6.426], [-1.26, 6.531, 6.423], [-3.772, -2.173, 6.423], [-1.255, 2.177, 6.428], [-2.514, 4.358, 6.43], [-2.514, -0.003, 7.95], [-3.772, 2.175, 7.961], [-6.293, 2.174, 7.96], [-3.774, -2.181, 7.961], [-5.033, -0.003, 7.973], [-1.255, 2.174, 7.974], [-2.516, 4.354, 7.976], [-5.034, 2.904, 8.455], [-1.264, 0.714, 8.482], [-2.517, -1.442, 8.478], [-3.762, 0.72, 8.481], [-5.035, -1.454, 8.491], [-1.258, 5.081, 8.494], [-2.512, 2.901, 8.492], [-5.029, 2.903, 9.956], [-1.264, 0.713, 10.016], [-2.518, -1.444, 10.016], [-3.759, 0.718, 10.019], [-5.04, -1.462, 10.043], [-1.246, 5.084, 10.051], [-2.512, 2.913, 10.047], [-5.039, -2.943, 10.494], [-3.809, 3.662, 10.5], [-4.997, 1.475, 10.508], [-1.247, -0.738, 10.575], [-3.797, -0.73, 10.577], [-2.513, 1.468, 10.577], [-1.26, 3.633, 10.62], [-5.052, -3.057, 11.824], [-3.887, 3.737, 11.837], [-4.89, 1.518, 11.849], [-1.22, -0.771, 11.972], [-3.841, -0.737, 11.975], [-2.488, 1.486, 11.974], [-1.264, 3.624, 12.074], [-5.854, 1.032, 13.469], [-2.524, -0.041, 13.447], [-3.085, 3.065, 13.47], [-4.968, -2.054, 13.478], [-5.057, 2.863, 15.444], [-0.638, 0.351, 15.45], [-3.142, -1.879, 15.451], [-3.815, 1.393, 15.456], [-2.566, 5.009, 15.461], [-4.423, -0.369, 15.47], [-1.87, 1.758, 15.463], [-1.286, 3.586, 15.475], [-3.163, 3.218, 17.366], [-5.684, 1.047, 17.362], [-2.538, -0.047, 17.36], [-5.05, -2.224, 17.364], [-2.535, 5.044, 19.284], [-5.053, 2.865, 19.291], [-1.904, 1.773, 19.291], [-4.424, -0.408, 19.285], [-1.278, 3.583, 19.292], [-3.796, 1.401, 19.285], [-0.65, 0.313, 19.285], [-3.167, -1.868, 19.291], [-3.164, 3.22, 21.214], [-5.685, 1.049, 21.211], [-2.54, -0.05, 21.213], [-5.052, -2.227, 21.217]]}}, {"contact_face": "(10-10)", "contact_strains_percent": [-0.9, -2.3], "area_angstrom2": 49.4, "formula": "C198B36O18Y20", "electron_barrier_eV": 3.41, "hole_barrier_eV": 1.88, "interface_energy_J_per_m2": -6.09, "k_mesh": [4, 4, 1], "largest_force_eV_per_angstrom": 0.326, "relaxation_settled": true, "thickest_mixed_layer_angstrom": 0.0, "contact_atoms": 56, "contact_atoms_over_3.6_angstrom_from_the_semiconductors": 44, "structure_from_the_learned_potential": {"lattice_angstrom": [[7.553, 0.0, 0.0], [-3.777, 6.541, 0.0], [0.004, 1.432, 38.863]], "species": ["B", "B", "B", "B", "B", "B", "B", "B", "Y", "Y", "Y", "Y", "B", "B", "O", "O", "O", "O", "O", "O", "O", "O", "O", "C", "C", "C", "C", "C", "C", "C", "C", "C", "C", "C", "C", "C", "C", "C", "C", "C", "C", "C", "C", "C", "C", "C", "C", "C", "C", "C", "C", "C", "C", "C", "C", "C", "C", "C", "C", "C", "C", "C", "C", "C", "C", "C", "C", "C", "C", "C", "C", "C", "C", "C", "C", "C", "C", "C", "C", "C", "C", "C", "C", "C", "C", "C", "C", "C", "C", "C", "C", "C", "C", "C", "C", "C", "C", "C", "C", "C", "C", "C", "C", "C", "C", "C", "C", "C", "C", "C", "C", "C", "C", "C", "C", "C", "C", "C", "C", "C", "C", "C", "C", "C", "C", "C", "C", "C", "C", "C", "C", "C", "C", "C", "C", "C", "C", "C", "C", "C", "C", "C", "C", "C", "C", "C", "C", "C", "C", "C", "C", "C", "C", "C", "C", "C", "C", "C", "C", "C", "C", "C", "C", "C", "C", "C", "C", "C", "C", "C", "C", "C", "C", "C", "C", "C", "C", "C", "C", "C", "C", "C", "C", "C", "C", "C", "C", "C", "C", "C", "C", "C", "C", "C", "C", "C", "C", "C", "C", "C", "C", "C", "C", "C", "C", "C", "C", "C", "C", "C", "C", "C", "C", "C", "C", "C", "C", "C", "C", "C", "C", "O", "O", "O", "O", "O", "O", "O", "O", "O", "B", "B", "Y", "Y", "Y", "Y", "B", "B", "B", "B", "B", "B", "B", "B", "Y", "Y", "Y", "Y", "B", "B", "B", "B", "B", "B", "B", "B", "Y", "Y", "Y", "Y", "B", "B", "B", "B", "B", "B", "B", "B", "Y", "Y", "Y", "Y"], "cartesian_positions_angstrom": [[-1.262, 5.995, -15.606], [-1.263, 2.742, -15.604], [2.513, 5.974, -15.526], [2.514, 2.76, -15.526], [2.516, 4.367, -14.95], [-1.262, 4.369, -14.93], [2.516, 1.227, -14.513], [6.293, 0.96, -14.508], [0.502, 2.892, -13.577], [4.529, 2.89, -13.577], [0.495, 5.848, -13.572], [-3.02, 5.848, -13.571], [6.29, 0.814, -12.48], [2.513, 1.368, -12.478], [2.517, 4.362, -12.037], [6.292, 2.164, -11.985], [0.017, 4.365, -11.98], [5.009, 4.366, -11.98], [2.514, 0.016, -11.975], [1.371, 2.042, -11.872], [3.656, 2.042, -11.873], [7.44, 0.158, -11.863], [5.144, 0.154, -11.863], [2.517, 4.364, -10.654], [0.012, 4.367, -10.599], [5.017, 4.366, -10.6], [-1.258, 2.194, -10.519], [-1.262, 6.52, -10.514], [1.285, 2.155, -10.479], [3.749, 2.155, -10.481], [5.058, 0.02, -10.47], [7.529, 0.021, -10.47], [-1.262, 5.073, -10.056], [3.762, 5.086, -10.051], [1.269, 5.084, -10.052], [0.011, 2.91, -10.041], [5.023, 2.908, -10.044], [2.518, 2.914, -10.0], [3.77, 0.714, -9.98], [1.261, 0.715, -9.976], [6.293, 0.746, -9.945], [3.77, 5.084, -8.494], [1.262, 5.084, -8.494], [-1.26, 5.081, -8.495], [5.029, 2.908, -8.486], [0.003, 2.909, -8.482], [2.518, 2.913, -8.47], [3.771, 0.718, -8.456], [1.262, 0.718, -8.452], [6.294, 0.739, -8.442], [0.0, 5.805, -7.963], [-1.262, 3.632, -7.974], [3.775, 3.637, -7.959], [-2.519, 5.804, -7.963], [1.26, 3.638, -7.966], [2.516, 5.812, -7.96], [0.002, 1.457, -7.945], [5.031, 1.456, -7.945], [2.518, 1.452, -7.944], [-0.001, 5.808, -6.422], [-1.258, 3.635, -6.426], [2.516, 5.81, -6.421], [0.003, 1.457, -6.412], [-2.519, 5.809, -6.422], [1.258, 3.638, -6.422], [3.777, 3.638, -6.416], [5.032, 1.457, -6.412], [2.516, 1.453, -6.413], [7.552, -0.002, -5.909], [-2.516, 4.36, -5.906], [-1.26, 6.537, -5.905], [-0.001, 4.36, -5.904], [2.517, 4.361, -5.904], [5.035, -0.002, -5.908], [3.775, 2.182, -5.904], [1.259, 2.184, -5.903], [-1.259, 2.183, -5.906], [-2.517, 4.358, -4.363], [2.517, -0.001, -4.362], [-0.001, 0.0, -4.368], [0.0, 4.36, -4.362], [1.258, 2.182, -4.364], [-1.26, 2.182, -4.365], [5.034, 0.0, -4.365], [3.775, 2.181, -4.364], [2.518, 4.36, -4.362], [5.034, 2.906, -3.849], [3.778, 5.088, -3.852], [6.294, 0.726, -3.853], [-0.001, 2.906, -3.848], [-1.26, 5.087, -3.851], [1.257, 0.726, -3.851], [2.517, 2.907, -3.848], [1.26, 5.088, -3.851], [3.776, 0.726, -3.851], [5.036, 2.907, -2.313], [3.777, 5.088, -2.313], [6.294, 0.727, -2.313], [0.0, 2.907, -2.313], [-1.259, 5.088, -2.313], [1.259, 0.727, -2.313], [2.518, 2.907, -2.313], [1.259, 5.088, -2.313], [3.777, 0.727, -2.313], [-1.259, 3.634, -1.799], [-2.518, 5.814, -1.799], [0.0, 1.454, -1.799], [1.259, 3.634, -1.799], [0.0, 5.814, -1.799], [2.518, 1.454, -1.799], [3.777, 3.634, -1.799], [2.518, 5.814, -1.799], [5.036, 1.454, -1.799], [-1.259, 3.634, -0.257], [-2.518, 5.814, -0.257], [0.0, 1.454, -0.257], [1.259, 3.634, -0.257], [0.0, 5.814, -0.257], [2.518, 1.454, -0.257], [3.777, 3.634, -0.257], [2.518, 5.814, -0.257], [5.036, 1.454, -0.257], [0.0, 4.361, 0.257], [-1.259, 6.541, 0.257], [1.259, 2.18, 0.257], [2.518, 4.361, 0.257], [1.259, 6.541, 0.257], [3.777, 2.18, 0.257], [5.036, 4.361, 0.257], [0.0, 0.0, 0.257], [-1.259, 2.18, 0.257], [0.0, 4.361, 1.799], [-1.259, 6.541, 1.799], [1.259, 2.18, 1.799], [2.518, 4.361, 1.799], [1.259, 6.541, 1.799], [3.777, 2.18, 1.799], [5.036, 4.361, 1.799], [0.0, 0.0, 1.799], [-1.259, 2.18, 1.799], [1.259, 5.088, 2.313], [3.777, 0.727, 2.313], [2.518, 2.907, 2.313], [3.777, 5.088, 2.313], [6.294, 0.727, 2.313], [5.036, 2.907, 2.313], [-1.259, 5.088, 2.313], [1.259, 0.727, 2.313], [0.0, 2.907, 2.313], [1.258, 5.088, 3.85], [3.774, 0.725, 3.851], [2.516, 2.909, 3.853], [3.774, 5.088, 3.854], [6.292, 0.725, 3.848], [5.035, 2.909, 3.852], [-1.262, 5.09, 3.848], [1.258, 0.726, 3.851], [-0.0, 2.907, 3.854], [-1.26, 3.638, 4.363], [5.035, 1.453, 4.36], [-0.005, 1.451, 4.362], [2.518, 1.454, 4.364], [-2.518, 5.813, 4.364], [-0.002, 5.813, 4.361], [1.258, 3.638, 4.359], [3.777, 3.635, 4.364], [2.514, 5.816, 4.36], [-1.259, 3.638, 5.907], [5.033, 1.454, 5.902], [-0.002, 1.453, 5.9], [2.515, 1.452, 5.903], [-2.52, 5.817, 5.904], [-0.002, 5.815, 5.906], [1.256, 3.638, 5.901], [2.513, 5.812, 5.902], [3.776, 3.634, 5.906], [1.255, 2.179, 6.408], [-1.26, 2.181, 6.41], [-0.001, 4.366, 6.42], [5.034, 0.0, 6.416], [-2.52, 4.368, 6.415], [2.519, 4.362, 6.415], [-0.002, -0.003, 6.415], [3.775, 2.178, 6.408], [-1.263, 6.542, 6.419], [1.253, 2.172, 7.941], [-1.26, 2.182, 7.944], [3.779, 2.175, 7.941], [-2.518, 4.364, 7.959], [-0.006, 4.365, 7.958], [2.52, 4.364, 7.955], [5.035, -0.008, 7.959], [-0.008, -0.01, 7.957], [-1.26, 6.541, 7.968], [-0.003, 2.914, 8.45], [2.514, 2.894, 8.431], [5.037, 2.912, 8.446], [6.293, 0.721, 8.465], [1.248, 0.72, 8.48], [1.26, 5.084, 8.486], [3.775, 5.088, 8.484], [3.78, 0.724, 8.481], [-1.261, 5.092, 8.488], [2.514, 2.883, 9.936], [-0.003, 2.915, 9.972], [5.035, 2.92, 9.967], [6.292, 0.716, 9.998], [1.24, 0.723, 10.041], [1.271, 5.086, 10.045], [3.766, 5.082, 10.042], [3.785, 0.719, 10.038], [-1.261, 5.102, 10.048], [1.283, 3.61, 10.46], [3.749, 3.606, 10.458], [-0.031, 1.479, 10.473], [5.058, 1.48, 10.465], [-1.261, 3.653, 10.496], [2.515, 1.435, 10.506], [0.016, 5.806, 10.591], [-2.536, 5.808, 10.592], [2.52, 5.806, 10.646], [1.372, 3.477, 11.852], [3.663, 3.475, 11.853], [5.152, 1.584, 11.86], [-0.121, 1.583, 11.866], [-1.261, 3.604, 11.962], [0.022, 5.802, 11.971], [-2.542, 5.804, 11.972], [2.511, 1.461, 11.976], [2.52, 5.8, 12.032], [-1.262, 2.256, 12.471], [2.515, 2.813, 12.467], [0.503, 4.319, 13.564], [4.533, 4.319, 13.565], [4.277, 0.736, 13.563], [0.752, 0.734, 13.566], [2.518, 2.664, 14.498], [-1.259, 2.398, 14.502], [-1.259, 5.798, 14.914], [2.518, 5.798, 14.939], [6.291, 0.866, 15.518], [2.515, 4.192, 15.519], [-1.261, 4.171, 15.595], [2.517, 0.884, 15.596], [0.628, 5.799, 16.6], [-3.147, 5.799, 16.6], [4.406, 2.529, 16.47], [0.629, 2.529, 16.469], [2.516, 4.138, 17.539], [-1.26, 4.121, 17.522], [6.293, 0.923, 17.54], [2.516, 0.938, 17.523], [2.516, 5.8, 18.469], [-1.26, 5.8, 18.473], [-1.26, 2.523, 18.441], [2.516, 2.538, 18.441], [4.404, 0.907, 19.424], [0.63, 0.907, 19.423], [4.407, 4.152, 19.424], [0.628, 4.152, 19.424], [2.518, 5.8, 20.384], [-1.259, 5.8, 20.38], [-1.259, 2.522, 20.414], [2.517, 2.537, 20.413], [6.294, 0.921, 21.312], [2.516, 0.937, 21.329], [-1.26, 4.122, 21.331], [2.517, 4.138, 21.313], [4.407, 2.528, 22.38], [0.63, 2.529, 22.381], [-3.146, 5.799, 22.246], [0.629, 5.798, 22.247]]}, "structure_relaxed_in_r2scan": {"lattice_angstrom": [[7.553, 0.0, 0.0], [-3.777, 6.541, 0.0], [-0.0, 1.444, 38.893]], "species": ["B", "B", "B", "B", "B", "B", "B", "B", "Y", "Y", "Y", "Y", "B", "B", "O", "O", "O", "O", "O", "O", "O", "O", "O", "C", "C", "C", "C", "C", "C", "C", "C", "C", "C", "C", "C", "C", "C", "C", "C", "C", "C", "C", "C", "C", "C", "C", "C", "C", "C", "C", "C", "C", "C", "C", "C", "C", "C", "C", "C", "C", "C", "C", "C", "C", "C", "C", "C", "C", "C", "C", "C", "C", "C", "C", "C", "C", "C", "C", "C", "C", "C", "C", "C", "C", "C", "C", "C", "C", "C", "C", "C", "C", "C", "C", "C", "C", "C", "C", "C", "C", "C", "C", "C", "C", "C", "C", "C", "C", "C", "C", "C", "C", "C", "C", "C", "C", "C", "C", "C", "C", "C", "C", "C", "C", "C", "C", "C", "C", "C", "C", "C", "C", "C", "C", "C", "C", "C", "C", "C", "C", "C", "C", "C", "C", "C", "C", "C", "C", "C", "C", "C", "C", "C", "C", "C", "C", "C", "C", "C", "C", "C", "C", "C", "C", "C", "C", "C", "C", "C", "C", "C", "C", "C", "C", "C", "C", "C", "C", "C", "C", "C", "C", "C", "C", "C", "C", "C", "C", "C", "C", "C", "C", "C", "C", "C", "C", "C", "C", "C", "C", "C", "C", "C", "C", "C", "C", "C", "C", "C", "C", "C", "C", "C", "C", "C", "C", "C", "C", "C", "C", "C", "O", "O", "O", "O", "O", "O", "O", "O", "O", "B", "B", "Y", "Y", "Y", "Y", "B", "B", "B", "B", "B", "B", "B", "B", "Y", "Y", "Y", "Y", "B", "B", "B", "B", "B", "B", "B", "B", "Y", "Y", "Y", "Y", "B", "B", "B", "B", "B", "B", "B", "B", "Y", "Y", "Y", "Y"], "cartesian_positions_angstrom": [[-1.268, 5.943, -15.694], [-1.25, 2.792, -15.702], [2.516, 5.964, -15.568], [2.518, 2.758, -15.57], [2.517, 4.36, -14.962], [-1.259, 4.366, -14.963], [2.52, 1.259, -14.529], [6.292, 0.913, -14.524], [0.472, 2.878, -13.585], [4.571, 2.877, -13.583], [0.471, 5.845, -13.574], [-2.997, 5.844, -13.576], [6.293, 0.803, -12.488], [2.518, 1.381, -12.483], [2.519, 4.364, -12.034], [6.294, 2.159, -11.995], [0.013, 4.358, -11.975], [5.023, 4.361, -11.975], [2.518, 0.025, -11.982], [1.374, 2.052, -11.886], [3.663, 2.054, -11.886], [7.44, 0.144, -11.874], [5.148, 0.142, -11.874], [2.521, 4.368, -10.662], [0.015, 4.369, -10.604], [5.023, 4.368, -10.604], [-1.256, 2.194, -10.528], [-1.257, 6.523, -10.523], [1.283, 2.159, -10.49], [3.752, 2.162, -10.49], [5.059, 0.016, -10.478], [7.531, 0.019, -10.479], [-1.258, 5.076, -10.058], [3.77, 5.089, -10.053], [1.27, 5.086, -10.053], [0.011, 2.915, -10.05], [5.028, 2.913, -10.054], [2.517, 2.915, -10.014], [3.776, 0.718, -9.992], [1.262, 0.716, -9.988], [6.294, 0.745, -9.958], [3.773, 5.086, -8.496], [1.264, 5.086, -8.496], [-1.259, 5.085, -8.498], [5.03, 2.908, -8.495], [0.001, 2.91, -8.491], [2.518, 2.917, -8.479], [3.775, 0.722, -8.463], [1.264, 0.72, -8.459], [6.292, 0.741, -8.447], [0.002, 5.81, -7.97], [-1.262, 3.634, -7.979], [3.777, 3.638, -7.972], [-2.519, 5.808, -7.967], [1.258, 3.638, -7.974], [2.519, 5.815, -7.968], [0.003, 1.458, -7.956], [5.031, 1.459, -7.951], [2.52, 1.457, -7.956], [0.003, 5.809, -6.427], [-1.256, 3.636, -6.428], [2.519, 5.814, -6.426], [0.005, 1.458, -6.42], [-2.518, 5.813, -6.424], [1.256, 3.638, -6.429], [3.778, 3.64, -6.427], [5.032, 1.457, -6.415], [2.517, 1.455, -6.419], [7.553, 0.002, -5.911], [-2.516, 4.362, -5.911], [-1.256, 6.539, -5.912], [0.001, 4.361, -5.904], [2.516, 4.362, -5.914], [5.037, -0.002, -5.91], [3.774, 2.187, -5.909], [1.26, 2.186, -5.906], [-1.257, 2.183, -5.912], [-2.518, 4.359, -4.368], [2.52, -0.001, -4.37], [0.001, 0.0, -4.369], [-0.003, 4.36, -4.362], [1.261, 2.181, -4.366], [-1.257, 2.183, -4.372], [5.036, -0.0, -4.368], [3.78, 2.184, -4.369], [2.518, 4.36, -4.372], [5.039, 2.907, -3.853], [3.776, 5.088, -3.855], [6.295, 0.729, -3.856], [0.001, 2.905, -3.853], [-1.262, 5.088, -3.853], [1.261, 0.726, -3.854], [2.52, 2.907, -3.854], [1.26, 5.087, -3.856], [3.778, 0.73, -3.855], [5.036, 2.907, -2.313], [3.777, 5.088, -2.313], [6.294, 0.727, -2.313], [0.0, 2.907, -2.313], [-1.259, 5.088, -2.313], [1.259, 0.727, -2.313], [2.518, 2.907, -2.313], [1.259, 5.088, -2.313], [3.777, 0.727, -2.313], [-1.259, 3.634, -1.799], [-2.518, 5.814, -1.799], [0.0, 1.454, -1.799], [1.259, 3.634, -1.799], [0.0, 5.814, -1.799], [2.518, 1.454, -1.799], [3.777, 3.634, -1.799], [2.518, 5.814, -1.799], [5.036, 1.454, -1.799], [-1.259, 3.634, -0.257], [-2.518, 5.814, -0.257], [0.0, 1.454, -0.257], [1.259, 3.634, -0.257], [0.0, 5.814, -0.257], [2.518, 1.454, -0.257], [3.777, 3.634, -0.257], [2.518, 5.814, -0.257], [5.036, 1.454, -0.257], [0.0, 4.361, 0.257], [-1.259, 6.541, 0.257], [1.259, 2.18, 0.257], [2.518, 4.361, 0.257], [1.259, 6.541, 0.257], [3.777, 2.18, 0.257], [5.036, 4.361, 0.257], [0.0, 0.0, 0.257], [-1.259, 2.18, 0.257], [0.0, 4.361, 1.799], [-1.259, 6.541, 1.799], [1.259, 2.18, 1.799], [2.518, 4.361, 1.799], [1.259, 6.541, 1.799], [3.777, 2.18, 1.799], [5.036, 4.361, 1.799], [0.0, 0.0, 1.799], [-1.259, 2.18, 1.799], [1.259, 5.088, 2.313], [3.777, 0.727, 2.313], [2.518, 2.907, 2.313], [3.777, 5.088, 2.313], [6.294, 0.727, 2.313], [5.036, 2.907, 2.313], [-1.259, 5.088, 2.313], [1.259, 0.727, 2.313], [0.0, 2.907, 2.313], [1.262, 5.087, 3.855], [3.775, 0.726, 3.854], [2.516, 2.904, 3.855], [3.775, 5.084, 3.856], [6.295, 0.726, 3.853], [5.035, 2.906, 3.856], [-1.26, 5.086, 3.854], [1.258, 0.726, 3.853], [-0.003, 2.906, 3.853], [-1.259, 3.635, 4.366], [5.035, 1.451, 4.362], [0.0, 1.452, 4.365], [2.516, 1.45, 4.368], [-2.518, 5.815, 4.365], [-0.001, 5.813, 4.364], [1.256, 3.632, 4.369], [3.775, 3.631, 4.37], [2.52, 5.816, 4.375], [-1.262, 3.632, 5.908], [5.032, 1.448, 5.901], [0.004, 1.45, 5.904], [2.516, 1.448, 5.908], [-2.516, 5.818, 5.908], [-0.002, 5.816, 5.907], [1.255, 3.632, 5.911], [2.515, 5.81, 5.918], [3.775, 3.636, 5.913], [1.258, 2.175, 6.419], [-1.259, 2.173, 6.412], [-0.004, 4.366, 6.423], [5.032, -0.003, 6.427], [-2.518, 4.367, 6.424], [2.513, 4.358, 6.43], [-0.0, -0.003, 6.424], [3.777, 2.176, 6.413], [-1.258, 6.541, 6.429], [1.255, 2.17, 7.954], [-1.258, 2.18, 7.95], [3.775, 2.174, 7.95], [-2.519, 4.362, 7.968], [-0.006, 4.369, 7.967], [2.517, 4.364, 7.971], [5.035, -0.012, 7.971], [-0.005, -0.004, 7.969], [-1.259, 6.543, 7.977], [-0.002, 2.914, 8.455], [2.514, 2.896, 8.442], [5.036, 2.907, 8.458], [6.289, 0.72, 8.472], [1.253, 0.719, 8.494], [1.258, 5.084, 8.496], [3.775, 5.09, 8.495], [3.783, 0.723, 8.488], [-1.264, 5.096, 8.498], [2.515, 2.885, 9.952], [-0.003, 2.911, 9.984], [5.035, 2.913, 9.987], [6.291, 0.716, 10.007], [1.254, 0.722, 10.052], [1.267, 5.089, 10.052], [3.764, 5.086, 10.053], [3.782, 0.717, 10.048], [-1.261, 5.091, 10.058], [1.279, 3.614, 10.474], [3.751, 3.613, 10.473], [-0.026, 1.468, 10.485], [5.057, 1.47, 10.484], [-1.26, 3.644, 10.523], [2.52, 1.441, 10.53], [0.01, 5.804, 10.602], [-2.534, 5.806, 10.598], [2.516, 5.808, 10.664], [1.371, 3.49, 11.87], [3.664, 3.492, 11.87], [5.146, 1.578, 11.881], [-0.114, 1.578, 11.881], [-1.26, 3.608, 11.981], [0.009, 5.813, 11.973], [-2.534, 5.816, 11.97], [2.518, 1.476, 11.995], [2.518, 5.813, 12.036], [-1.261, 2.25, 12.478], [2.518, 2.832, 12.486], [0.477, 4.328, 13.573], [4.565, 4.327, 13.571], [4.241, 0.754, 13.579], [0.784, 0.752, 13.581], [2.519, 2.718, 14.52], [-1.262, 2.373, 14.524], [-1.26, 5.806, 14.958], [2.518, 5.812, 14.958], [6.293, 0.873, 15.566], [2.518, 4.208, 15.565], [-1.251, 4.228, 15.689], [2.508, 0.839, 15.696], [0.638, 5.809, 16.624], [-3.157, 5.807, 16.624], [4.405, 2.538, 16.467], [0.63, 2.538, 16.467], [2.522, 4.136, 17.557], [-1.261, 4.126, 17.548], [6.288, 0.94, 17.558], [2.518, 0.947, 17.549], [2.517, 5.809, 18.494], [-1.26, 5.808, 18.493], [-1.258, 2.529, 18.47], [2.515, 2.546, 18.47], [4.403, 0.908, 19.444], [0.627, 0.908, 19.444], [4.408, 4.167, 19.444], [0.631, 4.167, 19.444], [2.517, 5.808, 20.394], [-1.26, 5.808, 20.395], [-1.258, 2.529, 20.418], [2.515, 2.546, 20.418], [6.289, 0.939, 21.33], [2.518, 0.949, 21.341], [-1.26, 4.127, 21.339], [2.522, 4.135, 21.329], [4.406, 2.537, 22.422], [0.627, 2.537, 22.422], [-3.157, 5.807, 22.265], [0.638, 5.81, 22.265]]}}], "notes_on_the_results": {"notes": ["the search could add or remove atoms at the chemical potentials given, as if from a reservoir, and the interface energy includes what that gained; had the two crystals been their only source, with pure elements left over, the same cells would give −5.41 J/m², or less if those elements reacted in turn"]}, "run_times": ["structure search with the learned potential PET-MAD, 2 runs (208 to 272 atoms): 1,956 to 2,318 s each on 16 vCPUs (AMD EPYC).", "r²SCAN relaxation in our DFT code, 2 runs (208 to 272 atoms): 183 to 394 s each on 16 vCPUs (AMD EPYC, Intel Xeon).", "r²SCAN single point in our DFT code, 2 runs (208 to 272 atoms): 999 to 1,621 s each on 16 vCPUs (AMD EPYC, Intel Xeon)."]}